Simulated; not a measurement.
{"formula": "Y2ScCu3", "space_group": "P4/mmm", "property": "optical response and colour of a metal", "method": {"name": "r²SCAN", "program": "dft", "known_error": "In our tests on 21 metals, its reflectance near 633 nm missed the measured one by 4 percentage points in the median, but by 19 to 28 in copper, TiN and AuAl₂, and in an earlier test by 38 in VN."}, "notes": ["The spectrum is that of independent particles, without local fields or spin–orbit coupling. The free electrons' damping isn't calculated, but taken as 0.1 eV. The transitions between bands are smeared by 0.1 eV, and their lifetimes, which would smooth peaks and dips, are left out.", "A reflectance is a flat surface's at normal incidence, and the colour is that of its mirror reflection in daylight. They and ε are means over polarisations. The film is free-standing and has that mean ε, and the sunlight is AM1.5G. The sphere is far smaller than the wavelength, and a value for a range is a mean over photon energy. The dip is the lowest clear local minimum from 390 to 750 nm, and its place is only rough.", "r²SCAN puts the filled d bands of Cu too high, so any transitions from them begin too low, in a true metal by some tenths of an eV.", "The lowest plasmon is taken as the first energy at which ε₁ rises through zero with an ε₂ under 2, or under 5 if that zero is sharp. The strongest peak of energy loss can lie far higher. Over 8 eV ε₁ often grazes zero, so the plasmon can be many eV wide, and another zero could have counted. Its energy hasn't been tested against measurement."], "values": {"unscreened_plasma_energy_of_free_electrons_eV": 5.02, "least_unscreened_plasma_energy_over_polarisations_eV": 4.49, "polarisation_of_plasmon_and_onset": "across c", "lowest_plasmon_eV": 12.3, "interband_onset_eV": null, "reflectance_percent": {"450 nm": 33, "550 nm": 40, "633 nm": 48, "650 nm": 52}, "permittivity_at_633_nm": {"ε1": -3.1, "ε2": 6.6}, "dip_in_reflectance": {"wavelength_nm": 420, "reflectance_percent": 30}, "interband_ε2": {"0.5 eV": 62, "0.75 eV": 54, "1 eV": 27, "1.25 eV": 12, "1.5 eV": 7.2, "2 eV": 6.3, "3 eV": 6.7, "5 eV": 7.9}, "plasmonic_quality_−ε1/ε2_at_633_nm": 0.47, "colour_CIELAB": {"L*": 70, "a*": 2, "b*": 9, "C*": 9}, "sunlight_absorbed_by_an_opaque_piece_percent": 39, "daylight_through_a_10_nm_film_percent": 49, "width_of_hyperbolic_range_eV": 0.0, "absorption_of_a_small_sphere_in_water_um2_per_um3": {"400 to 700 nm": 29, "700 to 1350 nm": 6.9}, "mean_interband_ε2_from_800_to_2500_nm": 31}, "structure": {"cell": {"a": 3.389, "c": 10.15}, "sites": [["Y", "2g", 0, 0, 0.3262], ["Sc", "1a", 0, 0, 0], ["Cu", "1d", 0.5, 0.5, 0.5], ["Cu", "2h", 0.5, 0.5, 0.1433]], "relaxed_in": "r²SCAN", "starting_structure": "a calculated one from the Alexandria database"}, "ground_state": {"method": "r²SCAN", "program": "dft", "energy_above_hull_meV_per_atom": 26, "magnetic_order": "none"}, "notes_on_the_results": {"notes": ["The free electrons' plasma energy is 5.02 eV (5.3 across c and 4.5 along c). The plasmon is given for light polarised across c, where the crystal conducts best. That polarisation's ε₁ first rises through zero at 2.50 eV, but with an ε₂ of 7.4 that is too damped to count as a plasmon. The lowest zero that is sharp, or has little loss, is the plasmon at 12.30 eV.", "Up to 8 eV, the mean ε₂ of the transitions between bands has a local peak of 11 at 4.2 eV. For light polarised across c, the ε₂ of the transitions between bands is already over 1 at 0.3 eV, the lowest energy that is looked at, so no onset is given. A clear window, in which it stays under 1 just above the plasmon, is looked for only where the plasmon lies under 5 eV.", "At 633 nm, depending on the polarisation, it reflects 47% across c and 51% along c, a contrast of 4 points.", "Between 0.5 and 5 eV, a small sphere of it in water absorbs with its most prominent peak at 1.96 eV, where its cross-section for each volume is 32 μm² per μm³ and ε is −2.7 + 6.5i for the polarisation that absorbs most. By 5 eV that cross-section has risen further, to 65. The sphere's plasmon needs ε₁ near −3.5 and a small ε₂.", "From 4.43 eV to 4.57 eV, ε₁ is negative for one polarisation and positive for another. But to count as hyperbolic it has to be larger in size than ε₂ in both, and no such range is 0.05 eV wide. Within that stretch it comes nearest at 4.48 eV, where ε is −0.29 + 9.9i across c and 0.35 + 9.4i along c."]}, "run_times": {"this_property": ["r²SCAN single point with independent-particle optics (6 atoms, 486 k-points, 98 bands, k·p interpolation between the k-points): 55 s on 4 vCPUs (AMD EPYC)."]}}